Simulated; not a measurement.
{"material": "amorphous Si₀.₆La₀.₄O₁.₈ on Si", "family": "amorphous insulators on silicon, germanium and other cubic channels", "design": {"channel": "Si", "host": "Si", "guest": "La", "share": 0.4, "nitrogen": 0}, "what": "one periodic stack of amorphous Si₀.₆La₀.₄O₁.₈ and Si(001), with two interfaces", "formula": "La16O88Si112", "method": "A stack is periodic, with two abrupt interfaces on Si(001), and has no native oxide, interlayer, hydrogen or fixed charge. The insulator has just enough extra anions to take the electrons of the faces' cut bonds. The insulator was melted and quenched between the faces by the learned potential PET-MAD, with every mass set to 25 u, under restraints that keep the channel whole, its back bonds free of anions, the anions apart and the film unpolarised. Then r²SCAN relaxed it for up to about eight steps at one k-point, with the channel's inner planes held, and lined up the two sides by the potentials at their atoms. The insulator's edges are medians over 6 cells of the glass alone, which PET-MAD quenched and r²SCAN relaxed. They are from PBE0 with 1/ε∞ of exact exchange, in one snapshot of PET-MAD's zero-point and 300 K vibrations. The channel's edges are HSE06's at r²SCAN's lattice, with the valence edge raised as spin–orbit coupling raises r²SCAN's. The code is our DFT code, but for the channel's lattice and spin–orbit shift and the glass's ε∞, which are VASP's.", "check_against_measurements": {"summary": "This method failed its check, against internal photoemission from one group on 12 channels and photoemission from seven groups on silicon. Between channels, a change in the insulator's conduction edge over the channel's valence edge was 0.68 eV off (root mean square), where 0.5 was allowed and predicting no change gives 0.70. A change of insulator was 0.69 eV off for electrons, against 0.64, and 0.87 for holes, against 0.92. Without silica, both were about twice as far off as predicting no change. Against internal photoemission, the conduction edges of insulators other than silica lay 0.5 eV too low on silicon, on average, and 0.5 eV too high on germanium. Barriers for holes were 0.7 eV too high on average, and Al₂O₃'s and HfO₂'s on silicon 0.9 to 2.3 eV too high. Nine of the alloy channels weren't compared, SiGe among them. The channel's gap, which the barrier for electrons subtracts, is unchecked, as are the density, the permittivity and the bonds.", "properties": {}}, "caveats": ["The potential feels no long-range field, and it sets where the ions near the interface end up, and so the interface's dipole. Melting eight pairs again in r²SCAN moved their mean barriers by up to 0.7 eV, and the standard errors leave that out.", "A stack has a gap if r²SCAN gives it over 0.3 eV at its one k-point. The others are averaged in, and the mean is unsound if they are the majority.", "By our own rule, a cell is partly crystallised if its cations' strongest Bragg peak is over half a perfect crystal's. Glassy ones have 0.15 to 0.4 of it, and some lie between.", "The hybrid's gaps of these glasses can miss those of real films by about 2 eV either way. Silica's is 9.9 eV against a measured 8.9 (Afanas'ev and Stesmans, 2000)."], "against_photoemission": "This very pair wasn't compared. In the check's Si₀.₆Hf₀.₄O₂ on Si, the insulator's conduction edge over the channel's valence edge is 0.28 eV above one group's measured value, and the barrier for holes is 1.22 eV above one group's measured value. In the check's SiO₂ on Si, the insulator's conduction edge over the channel's valence edge is 0.11 eV below the median of 3 series of measurements (whose values span 0.2 eV), and the barrier for holes is 1.13 eV above the median of 5 series of measurements (whose values span 0.5 eV). This design may miss by another amount.", "this_stack": {"electron_barrier_ev": 2.392, "hole_barrier_ev": 3.845, "r2scan_gap_at_one_k_point_ev": 1.212}, "mean_of_all_stacks": {"electron_barrier_ev": 2.479, "hole_barrier_ev": 3.758, "percent_with_a_gap": 90.0}, "partly_crystallised": false, "strongest_bragg_peak_of_the_cations": 0.3, "mean_atom_of_the_channel_faces": {"bonds_to_insulator_anions": 2.0, "bonds_to_insulator_cations": 0.0, "bonds_along_the_face": 0.0, "share_with_under_four_bonds": 0.0}, "largest_force_left_ev_angstrom": 0.051, "quench_ps": 13.8, "structure_from_learned_potential": {"lattice_angstrom": [[10.88, 0.0, 0.0], [0.0, 10.88, 0.0], [0.0, 0.0, 31.937]], "sites_fractional": [["Si", 0.0129, 0.0258, 0.4228], ["Si", 0.2154, 0.2273, 0.4227], ["Si", 0.978, 0.4896, 0.4311], ["Si", 0.2898, 0.7683, 0.4313], ["Si", 0.4846, 0.9875, 0.4232], ["Si", 0.7748, 0.2727, 0.4286], ["Si", 0.5238, 0.5167, 0.424], ["Si", 0.7283, 0.7272, 0.4261], ["Si", 0.1165, 0.3806, 0.3847], ["Si", 0.3675, 0.1238, 0.3828], ["Si", 0.1302, 0.8709, 0.3892], ["Si", 0.3802, 0.6275, 0.3838], ["Si", 0.629, 0.3714, 0.3841], ["Si", 0.8772, 0.1356, 0.3814], ["Si", 0.6285, 0.8766, 0.3838], ["Si", 0.8758, 0.6259, 0.3844], ["Si", 0.0013, 0.2562, 0.3391], ["Si", 0.2461, 0.9947, 0.3413], ["Si", 0.0031, 0.7521, 0.3431], ["Si", 0.25, 0.5012, 0.3425], ["Si", 0.4986, 0.2495, 0.3418], ["Si", 0.7525, 0.0027, 0.3414], ["Si", 0.5026, 0.7523, 0.3404], ["Si", 0.7513, 0.4998, 0.341], ["Si", 0.125, 0.125, 0.2981], ["Si", 0.375, 0.375, 0.2981], ["Si", 0.125, 0.625, 0.2981], ["Si", 0.375, 0.875, 0.2981], ["Si", 0.625, 0.125, 0.2981], ["Si", 0.875, 0.375, 0.2981], ["Si", 0.625, 0.625, 0.2981], ["Si", 0.875, 0.875, 0.2981], ["Si", 0.0, 0.0, 0.2555], ["Si", 0.25, 0.25, 0.2555], ["Si", 0.0, 0.5, 0.2555], ["Si", 0.25, 0.75, 0.2555], ["Si", 0.5, 0.0, 0.2555], ["Si", 0.75, 0.25, 0.2555], ["Si", 0.5, 0.5, 0.2555], ["Si", 0.75, 0.75, 0.2555], ["Si", 0.125, 0.375, 0.2129], ["Si", 0.375, 0.125, 0.2129], ["Si", 0.125, 0.875, 0.2129], ["Si", 0.375, 0.625, 0.2129], ["Si", 0.625, 0.375, 0.2129], ["Si", 0.875, 0.125, 0.2129], ["Si", 0.625, 0.875, 0.2129], ["Si", 0.875, 0.625, 0.2129], ["Si", 0.0, 0.25, 0.1703], ["Si", 0.25, 0.0, 0.1703], ["Si", 0.0, 0.75, 0.1703], ["Si", 0.25, 0.5, 0.1703], ["Si", 0.5, 0.25, 0.1703], ["Si", 0.75, 0.0, 0.1703], ["Si", 0.5, 0.75, 0.1703], ["Si", 0.75, 0.5, 0.1703], ["Si", 0.125, 0.125, 0.1277], ["Si", 0.375, 0.375, 0.1277], ["Si", 0.125, 0.625, 0.1277], ["Si", 0.375, 0.875, 0.1277], ["Si", 0.625, 0.125, 0.1277], ["Si", 0.875, 0.375, 0.1277], ["Si", 0.625, 0.625, 0.1277], ["Si", 0.875, 0.875, 0.1277], ["Si", 0.0057, 0.9995, 0.0869], ["Si", 0.2462, 0.2472, 0.0841], ["Si", 0.998, 0.5007, 0.0828], ["Si", 0.2482, 0.7462, 0.0861], ["Si", 0.5058, 0.9969, 0.0848], ["Si", 0.7463, 0.251, 0.085], ["Si", 0.4981, 0.5019, 0.0857], ["Si", 0.7497, 0.7451, 0.0842], ["Si", 0.1132, 0.3648, 0.04], ["Si", 0.3775, 0.1202, 0.0437], ["Si", 0.1262, 0.8721, 0.0442], ["Si", 0.3658, 0.6171, 0.0432], ["Si", 0.6141, 0.3744, 0.0422], ["Si", 0.8799, 0.1236, 0.0465], ["Si", 0.6225, 0.8631, 0.0408], ["Si", 0.8688, 0.6233, 0.0379], ["Si", 0.9615, 0.2626, 0.9962], ["Si", 0.2756, 0.9731, 0.0035], ["Si", 0.9807, 0.7757, 0.0005], ["Si", 0.2598, 0.4699, 0.0012], ["Si", 0.4692, 0.268, 0.0], ["Si", 0.7779, 0.9768, 0.008], ["Si", 0.4697, 0.7558, 0.0001], ["Si", 0.7464, 0.4809, 0.9975], ["O", 0.559, 0.984, 0.9237], ["Si", 0.3099, 0.9717, 0.563], ["O", 0.5566, 0.4233, 0.694], ["O", 0.3638, 0.5538, 0.7296], ["O", 0.9508, 0.0181, 0.6528], ["O", 0.8827, 0.8844, 0.9859], ["O", 0.1499, 0.7813, 0.8266], ["La", 0.4797, 0.9623, 0.8598], ["Si", 0.344, 0.1027, 0.7815], ["O", 0.1949, 0.5308, 0.9595], ["Si", 0.0299, 0.2199, 0.8385], ["O", 0.4661, 0.4633, 0.9103], ["Si", 0.6212, 0.1057, 0.9398], ["O", 0.5987, 0.6027, 0.5394], ["Si", 0.646, 0.7057, 0.7629], ["O", 0.8061, 0.7677, 0.6307], ["Si", 0.2445, 0.7365, 0.8649], ["O", 0.885, 0.1919, 0.852], ["La", 0.8018, 0.4579, 0.7086], ["La", 0.796, 0.1336, 0.5352], ["Si", 0.0903, 0.6034, 0.9328], ["O", 0.5539, 0.7282, 0.8039], ["O", 0.2743, 0.106, 0.5823], ["La", 0.852, 0.3615, 0.9074], ["O", 0.0223, 0.6474, 0.6322], ["Si", 0.0368, 0.6007, 0.6812], ["O", 0.2708, 0.7739, 0.7582], ["O", 0.0181, 0.7967, 0.4935], ["O", 0.8888, 0.9823, 0.8922], ["O", 0.7186, 0.8248, 0.7509], ["O", 0.4111, 0.15, 0.8751], ["O", 0.1711, 0.6628, 0.6949], ["La", 0.683, 0.1205, 0.7692], ["O", 0.839, 0.3554, 0.565], ["O", 0.0497, 0.3671, 0.8412], ["O", 0.4858, 0.0794, 0.7917], ["La", 0.4489, 0.4795, 0.5847], ["O", 0.0365, 0.1641, 0.7907], ["Si", 0.5555, 0.5685, 0.9262], ["O", 0.4027, 0.8728, 0.6848], ["O", 0.2684, 0.3003, 0.4627], ["O", 0.5987, 0.0884, 0.5449], ["O", 0.7191, 0.0762, 0.9762], ["O", 0.921, 0.6451, 0.7089], ["O", 0.376, 0.1051, 0.6568], ["O", 0.6995, 0.0271, 0.8376], ["O", 0.0663, 0.1289, 0.7155], ["O", 0.7137, 0.1671, 0.9037], ["Si", 0.1959, 0.8684, 0.7879], ["Si", 0.4844, 0.5533, 0.6973], ["La", 0.4681, 0.7603, 0.5255], ["O", 0.0059, 0.5384, 0.4776], ["O", 0.8072, 0.5255, 0.6265], ["O", 0.7836, 0.7743, 0.4716], ["Si", 0.243, 0.6369, 0.7396], ["O", 0.4641, 0.4505, 0.4649], ["La", 0.1318, 0.3424, 0.7405], ["O", 0.8347, 0.9326, 0.5324], ["O", 0.1581, 0.5536, 0.7697], ["O", 0.4558, 0.2473, 0.509], ["O", 0.0788, 0.9292, 0.7652], ["O", 0.3623, 0.6587, 0.846], ["O", 0.6863, 0.5121, 0.9493], ["O", 0.28, 0.9799, 0.806], ["O", 0.5403, 0.4936, 0.8215], ["La", 0.3301, 0.314, 0.8709], ["O", 0.1154, 0.1257, 0.4405], ["O", 0.2804, 0.7086, 0.4775], ["Si", 0.3292, 0.9961, 0.689], ["O", 0.9438, 0.4097, 0.7622], ["O", 0.3761, 0.0093, 0.518], ["O", 0.0524, 0.733, 0.9567], ["O", 0.6273, 0.3656, 0.5997], ["La", 0.5698, 0.2323, 0.6576], ["O", 0.8617, 0.3938, 0.4402], ["Si", 0.682, 0.4575, 0.8058], ["O", 0.9165, 0.9868, 0.4598], ["Si", 0.2852, 0.1854, 0.6244], ["O", 0.5425, 0.0536, 0.4645], ["O", 0.1472, 0.1898, 0.645], ["O", 0.1571, 0.6376, 0.8884], ["Si", 0.0069, 0.0573, 0.756], ["O", 0.8679, 0.0292, 0.7476], ["O", 0.36, 0.3651, 0.9854], ["La", 0.7829, 0.5296, 0.5165], ["O", 0.1877, 0.9662, 0.6708], ["O", 0.9868, 0.218, 0.9489], ["O", 0.7426, 0.2241, 0.4747], ["O", 0.7796, 0.4545, 0.8438], ["O", 0.2808, 0.8578, 0.8894], ["O", 0.1306, 0.1583, 0.8684], ["Si", 0.7734, 0.3845, 0.6096], ["O", 0.6514, 0.0821, 0.6983], ["Si", 0.0774, 0.0718, 0.667], ["Si", 0.3715, 0.3609, 0.4922], ["O", 0.3152, 0.071, 0.7325], ["O", 0.2, 0.8741, 0.5612], ["O", 0.9032, 0.6407, 0.5614], ["O", 0.2902, 0.2361, 0.7932], ["O", 0.6275, 0.6192, 0.4431], ["O", 0.684, 0.3453, 0.7737], ["O", 0.36, 0.3103, 0.6228], ["O", 0.3713, 0.864, 0.9877], ["Si", 0.8928, 0.8691, 0.4921], ["O", 0.3139, 0.4374, 0.5292], ["O", 0.7897, 0.3049, 0.6525], ["O", 0.5112, 0.6731, 0.9598], ["O", 0.5323, 0.2153, 0.9571], ["O", 0.2114, 0.0437, 0.9656], ["O", 0.4364, 0.6002, 0.6523], ["Si", 0.7966, 0.0763, 0.8713], ["O", 0.341, 0.6601, 0.5685], ["O", 0.5822, 0.646, 0.7212], ["O", 0.8486, 0.3703, 0.9863], ["O", 0.5849, 0.6538, 0.8834], ["O", 0.4199, 0.8972, 0.587], ["O", 0.7331, 0.5849, 0.7795], ["La", 0.0918, 0.9959, 0.9129], ["Si", 0.4935, 0.1032, 0.5104], ["La", 0.7882, 0.9059, 0.6852], ["O", 0.0463, 0.453, 0.6853], ["La", 0.2995, 0.7664, 0.6309], ["O", 0.399, 0.8722, 0.4401], ["Si", 0.8794, 0.6555, 0.6114], ["La", 0.9701, 0.5486, 0.8104], ["O", 0.972, 0.5263, 0.9206], ["Si", 0.5087, 0.6308, 0.8401], ["La", 0.1293, 0.6651, 0.5286]]}, "structure_after_r2scan": {"lattice_angstrom": [[10.88, 0.0, 0.0], [0.0, 10.88, 0.0], [0.0, 0.0, 31.937]], "sites_fractional": [["Si", 0.012, 0.0289, 0.4224], ["Si", 0.215, 0.2287, 0.4221], ["Si", 0.9795, 0.4907, 0.4291], ["Si", 0.2905, 0.7719, 0.4295], ["Si", 0.4856, 0.9896, 0.422], ["Si", 0.7731, 0.2774, 0.4268], ["Si", 0.5223, 0.5206, 0.4224], ["Si", 0.7277, 0.7296, 0.4244], ["Si", 0.1175, 0.3811, 0.3838], ["Si", 0.3675, 0.1259, 0.3827], ["Si", 0.1288, 0.8731, 0.3894], ["Si", 0.3788, 0.6303, 0.3826], ["Si", 0.6274, 0.3742, 0.3832], ["Si", 0.876, 0.1375, 0.3812], ["Si", 0.6284, 0.8791, 0.3828], ["Si", 0.8762, 0.6276, 0.3837], ["Si", 0.0015, 0.2562, 0.3387], ["Si", 0.2463, 0.9956, 0.3412], ["Si", 0.0039, 0.7535, 0.3426], ["Si", 0.2506, 0.5015, 0.3417], ["Si", 0.4987, 0.25, 0.3413], ["Si", 0.7537, 0.0039, 0.3407], ["Si", 0.5031, 0.7532, 0.3396], ["Si", 0.7519, 0.5005, 0.3404], ["Si", 0.125, 0.125, 0.2981], ["Si", 0.375, 0.375, 0.2981], ["Si", 0.125, 0.625, 0.2981], ["Si", 0.375, 0.875, 0.2981], ["Si", 0.625, 0.125, 0.2981], ["Si", 0.875, 0.375, 0.2981], ["Si", 0.625, 0.625, 0.2981], ["Si", 0.875, 0.875, 0.2981], ["Si", 0.0, 0.0, 0.2555], ["Si", 0.25, 0.25, 0.2555], ["Si", 0.0, 0.5, 0.2555], ["Si", 0.25, 0.75, 0.2555], ["Si", 0.5, 0.0, 0.2555], ["Si", 0.75, 0.25, 0.2555], ["Si", 0.5, 0.5, 0.2555], ["Si", 0.75, 0.75, 0.2555], ["Si", 0.125, 0.375, 0.2129], ["Si", 0.375, 0.125, 0.2129], ["Si", 0.125, 0.875, 0.2129], ["Si", 0.375, 0.625, 0.2129], ["Si", 0.625, 0.375, 0.2129], ["Si", 0.875, 0.125, 0.2129], ["Si", 0.625, 0.875, 0.2129], ["Si", 0.875, 0.625, 0.2129], ["Si", 0.0, 0.25, 0.1703], ["Si", 0.25, 0.0, 0.1703], ["Si", 0.0, 0.75, 0.1703], ["Si", 0.25, 0.5, 0.1703], ["Si", 0.5, 0.25, 0.1703], ["Si", 0.75, 0.0, 0.1703], ["Si", 0.5, 0.75, 0.1703], ["Si", 0.75, 0.5, 0.1703], ["Si", 0.125, 0.125, 0.1277], ["Si", 0.375, 0.375, 0.1277], ["Si", 0.125, 0.625, 0.1277], ["Si", 0.375, 0.875, 0.1277], ["Si", 0.625, 0.125, 0.1277], ["Si", 0.875, 0.375, 0.1277], ["Si", 0.625, 0.625, 0.1277], ["Si", 0.875, 0.875, 0.1277], ["Si", 0.0062, 0.9996, 0.0868], ["Si", 0.2479, 0.2466, 0.0843], ["Si", 0.999, 0.5, 0.0831], ["Si", 0.249, 0.7455, 0.0859], ["Si", 0.5063, 0.997, 0.0849], ["Si", 0.7479, 0.2502, 0.085], ["Si", 0.4984, 0.5016, 0.0857], ["Si", 0.7498, 0.7462, 0.0844], ["Si", 0.1159, 0.3655, 0.0404], ["Si", 0.3797, 0.1211, 0.0434], ["Si", 0.1277, 0.8726, 0.044], ["Si", 0.3679, 0.6177, 0.0427], ["Si", 0.6156, 0.3741, 0.0425], ["Si", 0.882, 0.1248, 0.046], ["Si", 0.6237, 0.8645, 0.0407], ["Si", 0.8711, 0.6244, 0.0386], ["Si", 0.9651, 0.2661, 0.9964], ["Si", 0.2779, 0.9734, 0.0036], ["Si", 0.9827, 0.775, 0.0006], ["Si", 0.2624, 0.4698, 0.0012], ["Si", 0.4731, 0.2689, 0.9997], ["Si", 0.7806, 0.9765, 0.0079], ["Si", 0.4721, 0.7572, 0.9999], ["Si", 0.7492, 0.4828, 0.9989], ["O", 0.5672, 0.9901, 0.9214], ["Si", 0.3122, 0.9761, 0.5598], ["O", 0.5653, 0.4257, 0.6919], ["O", 0.3694, 0.5508, 0.7261], ["O", 0.9662, 0.017, 0.6529], ["O", 0.8837, 0.8825, 0.9861], ["O", 0.1692, 0.7831, 0.8253], ["La", 0.4955, 0.9721, 0.8568], ["Si", 0.359, 0.1061, 0.7776], ["O", 0.1954, 0.5288, 0.9596], ["Si", 0.0461, 0.2213, 0.8374], ["O", 0.4732, 0.4687, 0.9099], ["Si", 0.6299, 0.1102, 0.9388], ["O", 0.6021, 0.6035, 0.5367], ["Si", 0.6537, 0.7079, 0.7612], ["O", 0.8157, 0.7711, 0.6273], ["Si", 0.2635, 0.7406, 0.8639], ["O", 0.9013, 0.2025, 0.8533], ["La", 0.8146, 0.461, 0.7064], ["La", 0.8031, 0.1343, 0.5312], ["Si", 0.0985, 0.6065, 0.9314], ["O", 0.5666, 0.7293, 0.8036], ["O", 0.2749, 0.1097, 0.5796], ["La", 0.8569, 0.3676, 0.9081], ["O", 0.0332, 0.6494, 0.6288], ["Si", 0.0469, 0.6038, 0.6781], ["O", 0.2854, 0.7737, 0.7556], ["O", 0.0184, 0.7969, 0.4903], ["O", 0.903, 0.9893, 0.8914], ["O", 0.7224, 0.8287, 0.7483], ["O", 0.4308, 0.1633, 0.8714], ["O", 0.1794, 0.6678, 0.6926], ["La", 0.6988, 0.1246, 0.7668], ["O", 0.8455, 0.3564, 0.5625], ["O", 0.0774, 0.3665, 0.8358], ["O", 0.5008, 0.0867, 0.7892], ["La", 0.4545, 0.4832, 0.5821], ["O", 0.0454, 0.1594, 0.7906], ["Si", 0.5632, 0.5729, 0.9262], ["O", 0.419, 0.8747, 0.6808], ["O", 0.2656, 0.3025, 0.4622], ["O", 0.6032, 0.0946, 0.5429], ["O", 0.7258, 0.075, 0.9751], ["O", 0.9284, 0.6483, 0.7044], ["O", 0.3894, 0.1053, 0.6518], ["O", 0.7176, 0.0373, 0.8361], ["O", 0.0827, 0.1275, 0.7155], ["O", 0.7253, 0.1722, 0.9036], ["Si", 0.2122, 0.8684, 0.7858], ["Si", 0.4924, 0.5551, 0.695], ["La", 0.4729, 0.7637, 0.5223], ["O", 0.0106, 0.5378, 0.4757], ["O", 0.8185, 0.5284, 0.624], ["O", 0.7826, 0.778, 0.4698], ["Si", 0.2522, 0.638, 0.737], ["O", 0.4602, 0.4551, 0.4629], ["La", 0.142, 0.3443, 0.7394], ["O", 0.8372, 0.9304, 0.5319], ["O", 0.1671, 0.557, 0.7676], ["O", 0.459, 0.2522, 0.5064], ["O", 0.0916, 0.926, 0.7641], ["O", 0.376, 0.6554, 0.8453], ["O", 0.692, 0.5152, 0.9502], ["O", 0.2963, 0.9826, 0.8018], ["O", 0.555, 0.4941, 0.8207], ["La", 0.3427, 0.3242, 0.8669], ["O", 0.1149, 0.1278, 0.4402], ["O", 0.2826, 0.7104, 0.4756], ["Si", 0.3466, 0.9982, 0.6853], ["O", 0.9541, 0.4118, 0.7606], ["O", 0.3787, 0.0166, 0.5153], ["O", 0.0526, 0.7308, 0.9566], ["O", 0.6355, 0.3723, 0.5984], ["La", 0.5797, 0.2367, 0.6552], ["O", 0.8625, 0.3964, 0.4387], ["Si", 0.6957, 0.4603, 0.8036], ["O", 0.9157, 0.992, 0.4601], ["Si", 0.2942, 0.1877, 0.6217], ["O", 0.5471, 0.0553, 0.4629], ["O", 0.1594, 0.192, 0.6448], ["O", 0.175, 0.6505, 0.8901], ["Si", 0.0202, 0.0547, 0.7552], ["O", 0.8815, 0.0273, 0.7459], ["O", 0.3636, 0.3658, 0.9853], ["La", 0.7873, 0.53, 0.5139], ["O", 0.2033, 0.9678, 0.6693], ["O", 0.9913, 0.2286, 0.9484], ["O", 0.7383, 0.2322, 0.4732], ["O", 0.7942, 0.4556, 0.8414], ["O", 0.3046, 0.8641, 0.8861], ["O", 0.1451, 0.1577, 0.8674], ["Si", 0.7825, 0.3879, 0.6073], ["O", 0.6663, 0.0887, 0.6961], ["Si", 0.0925, 0.0726, 0.6668], ["Si", 0.3708, 0.3641, 0.4906], ["O", 0.3377, 0.0762, 0.7282], ["O", 0.2029, 0.8778, 0.5585], ["O", 0.9105, 0.6422, 0.5585], ["O", 0.3006, 0.2379, 0.7885], ["O", 0.6263, 0.6227, 0.4414], ["O", 0.6966, 0.3483, 0.7713], ["O", 0.3682, 0.313, 0.6198], ["O", 0.3731, 0.8645, 0.987], ["Si", 0.893, 0.8696, 0.4907], ["O", 0.3145, 0.4396, 0.5283], ["O", 0.7999, 0.3083, 0.6501], ["O", 0.5162, 0.6781, 0.959], ["O", 0.5403, 0.2178, 0.9571], ["O", 0.2139, 0.0436, 0.9654], ["O", 0.446, 0.6035, 0.6499], ["Si", 0.8118, 0.0852, 0.8709], ["O", 0.346, 0.6638, 0.5663], ["O", 0.5865, 0.6479, 0.7203], ["O", 0.8529, 0.375, 0.9869], ["O", 0.5982, 0.6543, 0.8831], ["O", 0.4235, 0.9023, 0.5835], ["O", 0.7433, 0.5881, 0.7771], ["La", 0.1066, 0.9933, 0.9105], ["Si", 0.4981, 0.1086, 0.5083], ["La", 0.7981, 0.9065, 0.6827], ["O", 0.0584, 0.4566, 0.6832], ["La", 0.3079, 0.7697, 0.6284], ["O", 0.3999, 0.8751, 0.4394], ["Si", 0.8893, 0.6582, 0.6085], ["La", 0.9851, 0.5472, 0.8107], ["O", 0.9861, 0.5297, 0.9132], ["Si", 0.523, 0.6309, 0.8397], ["La", 0.1325, 0.6669, 0.5263]]}, "definitions": "The barrier for holes is the channel's valence edge less the insulator's, and that for electrons is the insulator's conduction edge less the channel's. By our own rule, the glass's valence edge passes over one filled level for every 20 anions, which in oxides usually puts it 0.2 to 0.7 eV under the highest, and with nitrogen can put it further. Its conduction edge passes over up to as many empty levels that are spread over fewer than ten atoms.", "run_times": ["r²SCAN and HSE06 on the channel's crystal in our DFT code (8 atoms): 26 s on 16 vCPUs (Intel Xeon).", "melt, quench and vibrations of the glass with PET-MAD, 6 runs (112 atoms): 1,949 to 2,708 s each on 4 vCPUs (AMD EPYC).", "r²SCAN relaxation of the glass in our DFT code, 6 runs (112 atoms): 209 to 543 s each on 16 vCPUs (AMD EPYC).", "levels of the glass in our DFT code, once with HSE06 and twice with dielectric-dependent PBE0, 6 runs (112 atoms): 307 to 638 s each on 16 vCPUs (AMD EPYC).", "melt and quench of the insulator on the channel with PET-MAD, 10 runs (216 atoms): 477 to 1,360 s each on 16 vCPUs (AMD EPYC, Intel Xeon).", "r²SCAN relaxation of the stack in our DFT code, 10 runs (216 atoms): 111 to 256 s each on 16 vCPUs (AMD EPYC, Intel Xeon)."]}